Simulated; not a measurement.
{"formula": "YRuSi2", "space_group": "Pnma", "property": "Mössbauer parameters", "of": {"nucleus": "99Ru"}, "method": {"name": "r²SCAN", "program": "dft", "known_error": "In our tests its isomer shifts missed 11 measured ones by 0.06 mm/s on average, of a range of 1.9."}, "notes": ["The parameters are for atoms at rest. Velocities are for the γ ray of 89.4 keV. The coupling is eQVzz, for the excited level's tabulated quadrupole moment Q of +231 mb (Stone, IAEA, INDC(NDS)-0833, 2021).", "The isomer shift is against Ru metal, from the density at the nucleus by a straight line that is fitted to the measured shifts of 11 sites. Four of those are complex ions, which we calculated in salts of our own choice. We haven't compared this nucleus's calculated couplings with measured ones.", "Where the asymmetry is near 1, the signs and Vzz's axis say little."], "values": {"sites": {"Ru": {"isomer_shift_mm_per_s": -0.31, "quadrupole_coupling_mm_per_s": 0.25, "Vzz_1e21_V_per_m2": 3.26, "asymmetry": 0.86, "Vzz_axis": "along b"}}}, "structure": {"cell": {"a": 7.013, "b": 3.978, "c": 9.952}, "sites": [["Y", "4c", 0.1491, 0.25, 0.1246], ["Ru", "4c", 0.4869, 0.25, 0.8883], ["Si", "4c", 0.1525, 0.25, 0.8166], ["Si", "4c", 0.194, 0.25, 0.425]], "relaxed_in": "r²SCAN", "starting_structure": "a calculated one from the Alexandria database"}, "ground_state": {"method": "r²SCAN", "program": "dft", "energy_above_hull_meV_per_atom": 31, "magnetic_order": "none"}, "notes_on_the_results": {"notes": ["By Löwdin's projections, Ru's d orbitals hold 7.56 electrons, and dxy + dx²−y² − (dxz + dyz)/2 − dz² is −0.04, with z along the axis of Vzz. These counts move charge from anions to cations, so they compare only between sites with like neighbours, and to about 0.03 electron. A positive imbalance makes Vzz more positive, but uneven p orbitals, which aren't counted, often outweigh it.", "The remaining notes are on the crystal's structure and ground state.", "The crystal lies 31 meV per atom above another structure of this formula, one built by analogy with a form of CeRuSi₂, in space group P2_1/m."]}, "run_times": {"this_property": ["r²SCAN single point with electric field gradients, 2 runs (16 atoms): 15 s (336 k-points) and 27 s (672 k-points) on 16 vCPUs (Intel Xeon).", "r²SCAN single point (16 atoms, 336 k-points): 13 s on 16 vCPUs (Intel Xeon).", "Together these used 15 vCPU-minutes."]}}